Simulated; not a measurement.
{"material": "GaN with Zn on 12.5% of the cation sites and Sn on 12.5% of the cation sites, stress-free", "series": ["GaN with 6 Zn on cation sites and 6 X on cation sites, in a cell of 48 formula units, stress-free: the element X changes", "GaN with 6 X on cation sites and 6 Sn on cation sites, in a cell of 48 formula units, stress-free: the element X changes", "GaN with n Zn on cation sites and n Sn on cation sites, in a cell of 48 formula units, stress-free: the number n changes"], "method": "Plane-wave PAW DFT in our DFT code, with static nuclei, in a neutral periodic cell of 48 formula units, Ga36Zn6Sn6N48. Structures were searched with the learned potential PET-MAD, which also proposed the steps, and relaxed on r²SCAN+rVV10's forces at the k-point (¼, ¼, ¼). Values in r²SCAN, PBEsol and LDA are each relaxed again in that functional, on its own lattice, and HSE06's are single points on the r²SCAN+rVV10 structures. Energies, gaps and charges are taken on four k-points that include Γ, after a search for lower electronic states, which also tries spin in the main method, and in the others if the gap is narrow. A gap is between the last filled and the first empty level there, a defect's included. The smooth cutoff is centred at 570 eV, or 510 eV in HSE06. The cell's size and c/a are free, and it keeps its hexagonal shape. The cations are in one fixed quasi-random arrangement. Coordinations are Hoppe's effective ones, with their weighted bond lengths. The dopants' and vacancies' sites aren't searched again in the reversed state, so it can differ in energy. Uniform reversal is a climbing elastic band on which the columns of atoms along c are held in step. The atoms are otherwise free. A barrier is its top over the starting state. That top wasn't tested for a second unstable direction, so a lower way may lie beside it. The polarisation is half the charge that a reversal moves along c, by Berry phases. Those phases, and the images' and the reversed state's energies, are at (¼, ¼, ¼). The steepest slope is the field along c at which the band's own path would run downhill throughout. Nothing is relaxed in a field, so it only estimates the intrinsic coercive field. Real films switch by nuclei and moving walls, at lower fields. The free path holds no atoms, and its barrier depends on the cell's size. It was searched with PET-MAD, on which its way between the saddles rests. The other methods have only the saddle that is highest in the main one.", "known_errors": ["The checks against measurements give mean differences, for r²SCAN+rVV10 unless another method is named. Our marks were set beforehand. A value's is in brackets, and changes between compositions or stresses have to be within 50% of their size, with 80% going the right way.", "The polarisation, against the remanent one of AlScN, AlBN, AlYN, AlGdN, GaScN and ZnMgO films: 7% off on 15 values (mark 10%); the changes are 37% off; 6 of 6 go the right way. This met our marks.", "The steepest slope of a uniform reversal's energy against its polarisation, in stress-free cells, against alloy films' coercive fields: 4.0 times as large on 9 values (mark 50%). This missed our marks. In clamped AlScN it's 6 times. Films switch by nuclei and moving walls.", "That slope's relative changes, against those of coercive fields: the changes are 39% off; 12 of 14 go the right way. This met our marks.", "Barriers have no measured values. Other dopants weren't checked, nor the effects of vacancies.", "VASP's r²SCAN+rVV10 differs by 1% on 6 barriers (of 228 meV per formula unit on average).", "In undoped crystals, on 24 barriers (of 409 meV per formula unit on average), the differences from the RPA are 3% for r²SCAN+rVV10, 4% for r²SCAN, 8% for PBEsol, 4% for LDA and 2% for HSE06.", "The free path is searched twice, the second time harder, and the lower sound one is kept. ", "Our DFT code warns that the Berry phases' mesh is coarse, but 2×2×4 k-points changed 7 polarisations by 0.2% at most.", "Another quasi-random arrangement of the dopants changed 12 uniform barriers by 4% on average, and 19 meV per formula unit at most."], "starting_state": {"r²SCAN+rVV10": {"a_A": 3.228, "c_A": 5.244, "c_over_a": 1.625, "mean_u": 0.3776, "least_and_most_buckling_of_a_column_A": [0.54, 0.71], "volume_per_cation_site_A3": 23.66, "by_element": {"Ga": {"coordination": 3.9, "bond_A": 1.949, "bader_charge_e": 1.66}, "Sn": {"coordination": 4.0, "bond_A": 2.051, "bader_charge_e": 2.03}, "Zn": {"coordination": 4.0, "bond_A": 2.026, "bader_charge_e": 1.12}, "N": {"coordination": 3.9, "bond_A": 1.969, "bader_charge_e": -1.64}}}, "gap_eV": {"r²SCAN+rVV10": 0.87, "HSE06": 1.76}}, "uniform_reversal": {"by the layered hexagonal structure": {"motion": "Each buckled layer flattens, and buckles the other way.", "barrier_meV_per_formula_unit": {"r²SCAN+rVV10": 399.8, "r²SCAN": 405.2, "PBEsol": 383.3, "LDA": 398.9, "HSE06": 402.1}, "polarisation_uC_per_cm2": {"r²SCAN+rVV10": 129.4, "r²SCAN": 128.7, "PBEsol": 129.1, "LDA": 131.9}, "steepest_slope_as_a_field_there_and_back_MV_per_cm": {"r²SCAN+rVV10": [32.5, 32.3], "r²SCAN": [31.8, 31.6], "PBEsol": [31.2, 31.0], "LDA": [32.8, 32.6]}, "reversed_state's_energy_meV_per_formula_unit": {"r²SCAN+rVV10": -2.5, "r²SCAN": -2.3, "PBEsol": -2.3, "LDA": -2.5}, "r²SCAN+rVV10": {"anions'_mean_travel_against_the_cations_A": 1.284, "effective_charge_of_an_anion_over_that_travel_e": -2.98, "images": {"charge_switched_uC_per_cm2": [0.0, 7.2, 19.3, 38.7, 64.7, 95.1, 128.6, 163.0, 193.9, 220.2, 239.4, 251.5, 258.7], "energy_meV_per_formula_unit": [0.0, 21.4, 79.0, 167.2, 273.9, 364.5, 400.9, 363.0, 270.2, 162.9, 75.6, 18.7, -2.5], "largest_force_left_eV_per_A": 0.07}}, "top": {"r²SCAN+rVV10": {"a_A": 3.351, "c_A": 4.775, "c_over_a": 1.425, "mean_u": 0.4996, "least_and_most_buckling_of_a_column_A": [0.0, 0.01], "volume_per_cation_site_A3": 23.22, "by_element": {"Ga": {"coordination": 3.5, "bond_A": 1.939, "bader_charge_e": 1.69}, "Sn": {"coordination": 4.4, "bond_A": 2.082, "bader_charge_e": 2.14}, "Zn": {"coordination": 3.4, "bond_A": 2.006, "bader_charge_e": 1.14}, "N": {"coordination": 3.5, "bond_A": 1.963, "bader_charge_e": -1.68}}}, "gap_eV": {"r²SCAN+rVV10": 0.79, "HSE06": 1.69}}}}, "lowest_free_path_found": {"search": "PET-MAD relaxed 10 paths, towards 1 reversed state. The one that was kept, by its r²SCAN+rVV10 top, began as the route by the layered hexagonal structure, taken by single columns. It has 18 high summits in PET-MAD, of which r²SCAN+rVV10 refined 1.", "barrier_meV_per_formula_unit": {"r²SCAN+rVV10": 107.9, "r²SCAN": 101.8, "PBEsol": 100.7, "LDA": 107.9, "HSE06": 98.6}, "r²SCAN+rVV10": {"barrier_eV_per_cell": 5.18, "barrier_over_the_lowest_uniform_one": 0.27, "columns_at_the_top": {"under a fifth of the way": 14, "on their way": 1, "over four fifths of the way": 9}}, "top": {"r²SCAN+rVV10": {"a_A": 3.24, "c_A": 5.329, "c_over_a": 1.644, "mean_u": 0.4787, "least_and_most_buckling_of_a_column_A": [-0.71, 0.72], "volume_per_cation_site_A3": 24.23, "by_element": {"Ga": {"coordination": 3.9, "bond_A": 1.945, "bader_charge_e": 1.66}, "Sn": {"coordination": 4.0, "bond_A": 2.052, "bader_charge_e": 2.03}, "Zn": {"coordination": 3.9, "bond_A": 2.023, "bader_charge_e": 1.12}, "N": {"coordination": 3.9, "bond_A": 1.966, "bader_charge_e": -1.64}}}, "gap_eV": {"r²SCAN+rVV10": 0.76, "HSE06": 1.61}}}, "changes": {"from": "GaN, stress-free", "the barrier to uniform reversal by the layered hexagonal structure, in meV per formula unit": {"r²SCAN+rVV10": -90.4, "r²SCAN": -90.2, "PBEsol": -84.8, "LDA": -88.1, "HSE06": -87.6, "methods_agree_on_the_sign": "yes"}, "the barrier on the lowest free path found, in meV per formula unit": {"r²SCAN+rVV10": -18.3, "r²SCAN": -18.2, "PBEsol": -17.8, "LDA": -18.7, "HSE06": -17.8, "methods_agree_on_the_sign": "yes"}, "the polarisation that reverses by the layered hexagonal structure, in μC/cm²": {"r²SCAN+rVV10": -4.8, "r²SCAN": -4.8, "PBEsol": -4.6, "LDA": -4.7, "methods_agree_on_the_sign": "yes"}}, "r²SCAN+rVV10_structure_at_the_top_by_the_layered_hexagonal_structure": {"cell_A": [[10.054, 0.0, 0.0], [0.0, 11.609, 0.0], [0.0, 0.0, 9.55]], "fractional_positions": {"Ga": "0.9990 0.0026 0.9682; 0.1646 0.2477 0.9598; 0.0026 0.1648 0.2231; 0.1650 0.4112 0.2144; 0.9967 0.9984 0.4710; 0.1666 0.2458 0.4794; 0.0001 0.1656 0.7160; 0.1628 0.4123 0.7242; 0.9997 0.4985 0.9588; 0.0004 0.6685 0.2273; 0.1681 0.9249 0.2297; 0.9983 0.4996 0.4802; 0.1631 0.7549 0.4787; 0.9969 0.6665 0.7124; 0.1673 0.9232 0.7093; 0.3301 0.1659 0.2236; 0.5001 0.4099 0.2203; 0.5005 0.2455 0.4769; 0.3330 0.4984 0.9564; 0.5030 0.7528 0.9476; 0.4974 0.9263 0.2123; 0.5022 0.7569 0.4908; 0.5002 0.9219 0.7249; 0.8355 0.2462 0.9613; 0.6665 0.1609 0.2207; 0.6663 0.9968 0.4723; 0.8324 0.2452 0.4779; 0.6682 0.1624 0.7192; 0.8344 0.4141 0.7191; 0.6668 0.5018 0.9527; 0.8342 0.7526 0.9606; 0.8345 0.9223 0.2144; 0.6686 0.4992 0.4864; 0.8347 0.7550 0.4785; 0.6707 0.6686 0.7184; 0.8332 0.9208 0.7247", "Sn": "0.1621 0.7556 0.9587; 0.4990 0.2478 0.9623; 0.3330 0.6679 0.2198; 0.3328 0.4956 0.4835; 0.8355 0.4127 0.2199; 0.6685 0.6714 0.2207", "Zn": "0.3341 0.0021 0.9619; 0.3370 0.0030 0.4759; 0.3320 0.1614 0.7158; 0.5023 0.4133 0.7198; 0.3327 0.6683 0.7190; 0.6679 0.9945 0.9672", "N": "0.9997 0.0028 0.2214; 0.1600 0.2510 0.2181; 0.9994 0.1649 0.4764; 0.1552 0.4121 0.4724; 0.9988 0.0008 0.7173; 0.1624 0.2502 0.7205; 0.9985 0.1677 0.9624; 0.1666 0.4183 0.9653; 0.0082 0.5053 0.2184; 0.1578 0.7557 0.2094; 0.0004 0.6653 0.4761; 0.1591 0.9145 0.4656; 0.9969 0.4992 0.7202; 0.1604 0.7529 0.7274; 0.9906 0.6606 0.9635; 0.1611 0.9255 0.9734; 0.3332 0.0004 0.2243; 0.5049 0.2471 0.2063; 0.3339 0.1774 0.4470; 0.5107 0.4119 0.4574; 0.3322 0.9953 0.7130; 0.5053 0.2454 0.7317; 0.3233 0.1698 0.9922; 0.4997 0.4270 0.9819; 0.3315 0.4906 0.2316; 0.5005 0.7619 0.2183; 0.3321 0.6742 0.4534; 0.5052 0.9145 0.4783; 0.3274 0.4972 0.7086; 0.5064 0.7477 0.7201; 0.3387 0.6621 0.9853; 0.5003 0.9122 0.9583; 0.6670 0.9981 0.2340; 0.8345 0.2397 0.2255; 0.6657 0.1668 0.4697; 0.8335 0.4160 0.4605; 0.6704 0.0001 0.7049; 0.8330 0.2516 0.7136; 0.6768 0.1644 0.9696; 0.8331 0.4148 0.9784; 0.6608 0.4979 0.2178; 0.8435 0.7556 0.2238; 0.6676 0.6653 0.4619; 0.8342 0.9163 0.4681; 0.6749 0.5035 0.7209; 0.8330 0.7520 0.7151; 0.6694 0.6670 0.9769; 0.8400 0.9135 0.9704"}}, "run_times": ["one route's r²SCAN+rVV10 relaxations and elastic bands in our DFT code, with starts and steps from PET-MAD (96 atoms): 977 s on 8 vCPUs (AMD EPYC 9755).", "a search for paths with PET-MAD, and its r²SCAN+rVV10 saddles in our DFT code, 2 runs (96 atoms): 1,964 to 5,136 s each on 16 vCPUs (Intel Xeon 6975P-C).", "r²SCAN+rVV10 single points in our DFT code, with a search for lower electronic states and Bader charges (96 atoms): 936 s on 8 vCPUs (AMD EPYC 9755).", "the phases, bands and saddle relaxed again in r²SCAN, in our DFT code, with steps from PET-MAD (96 atoms): 800 s on 8 vCPUs (AMD EPYC 9755).", "r²SCAN single points in our DFT code, with a search for lower electronic states (96 atoms): 148 s on 8 vCPUs (AMD EPYC 9755).", "the phases, bands and saddle relaxed again in PBEsol, in our DFT code, with steps from PET-MAD (96 atoms): 659 s on 8 vCPUs (AMD EPYC 9755).", "PBEsol single points in our DFT code, with a search for lower electronic states (96 atoms): 731 s on 8 vCPUs (AMD EPYC 9755).", "the phases, bands and saddle relaxed again in LDA, in our DFT code, with steps from PET-MAD (96 atoms): 535 s on 8 vCPUs (AMD EPYC 9755).", "LDA single points in our DFT code, with a search for lower electronic states (96 atoms): 758 s on 8 vCPUs (AMD EPYC 9755).", "HSE06 single points in our DFT code, with a search for lower electronic states (96 atoms): 146 s on one H100.", "r²SCAN+rVV10 single points in our DFT code, with a search for lower electronic states and Berry phases (96 atoms): 224 s on 8 vCPUs (AMD EPYC 9755).", "r²SCAN single points in our DFT code, with a search for lower electronic states and Berry phases (96 atoms): 265 s on 8 vCPUs (AMD EPYC 9755).", "PBEsol single points in our DFT code, with a search for lower electronic states and Berry phases (96 atoms): 166 s on 8 vCPUs (AMD EPYC 9755).", "LDA single points in our DFT code, with a search for lower electronic states and Berry phases (96 atoms): 159 s on 8 vCPUs (AMD EPYC 9755)."]}